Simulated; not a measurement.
{"formula": "Mn5Fe5C4", "space_group": "P1", "property": "electric field gradients and quadrupole couplings", "method": {"name": "r²SCAN", "program": "dft", "known_error": "In our tests on 74 crystals, none a known magnet or with a U, 83 quadrupole couplings lay typically 10% from the measured ones, but small ones can be far off, and in four salts with nearly degenerate d orbitals Fe's Mössbauer splittings were mostly 1.6 to 3 times too large."}, "notes": ["The gradients are for atoms at rest. Vzz is the tensor's principal value of largest size. A coupling is the size of eQVzz/h, for the isotope's tabulated quadrupole moment Q (Stone, IAEA, INDC(NDS)-0833, 2021). A site's number counts its element's sites in the structure's order.", "The gradients are those of the magnetic state, whose order, uneven filling of the orbitals or slight distortion can give a site a gradient or an asymmetry that the structure's symmetry forbids. Where it makes a site's atoms differ, the largest is given. An NQR line leaves out the hyperfine field of that order, which would split it.", "The remaining notes are on the crystal's structure and ground state.", "r²SCAN puts the magnetic metals Cr, Fe and Co too low in energy beside many of their compounds, so one that has been made can seem unstable, most of all where that element is among its competing phases.", "r²SCAN can give a metal moments that are too large, or that the real one lacks, and can choose the wrong order."], "caution": "Some of these results are doubtful; see the notes after them.", "values": {"sites": {"Mn1": {"Vzz_1e21_V_per_m2": 3.22, "asymmetry": 0.82, "Vzz_axis": "at 54° to its shortest bond (to C)", "isotope": "55Mn", "quadrupole_coupling_size_MHz": 25.7, "highest_NQR_line_MHz": 7.0}, "Mn2": {"Vzz_1e21_V_per_m2": -2.43, "asymmetry": 0.16, "Vzz_axis": "at 37° to its shortest bond (to C)", "isotope": "55Mn", "quadrupole_coupling_size_MHz": 19.4, "highest_NQR_line_MHz": 5.78}, "Mn3": {"Vzz_1e21_V_per_m2": -2.81, "asymmetry": 0.15, "Vzz_axis": "at 37° to its shortest bond (to C)", "isotope": "55Mn", "quadrupole_coupling_size_MHz": 22.5, "highest_NQR_line_MHz": 6.7}, "Mn4": {"Vzz_1e21_V_per_m2": 3.17, "asymmetry": 0.72, "Vzz_axis": "at 55° to its shortest bond (to C)", "isotope": "55Mn", "quadrupole_coupling_size_MHz": 25.3, "highest_NQR_line_MHz": 7.01}, "Mn5": {"Vzz_1e21_V_per_m2": -2.75, "asymmetry": 0.86, "Vzz_axis": "at 34° to its shortest bond (to C)", "isotope": "55Mn", "quadrupole_coupling_size_MHz": 22.0, "highest_NQR_line_MHz": 5.95}, "Fe1": {"Vzz_1e21_V_per_m2": -2.91, "asymmetry": 0.75}, "Fe2": {"Vzz_1e21_V_per_m2": 3.79, "asymmetry": 0.64}, "Fe3": {"Vzz_1e21_V_per_m2": 4.18, "asymmetry": 0.72}, "Fe4": {"Vzz_1e21_V_per_m2": -3.19, "asymmetry": 0.74}, "Fe5": {"Vzz_1e21_V_per_m2": 3.52, "asymmetry": 0.96}, "C1": {"Vzz_1e21_V_per_m2": 0.72, "asymmetry": 0.79}, "C2": {"Vzz_1e21_V_per_m2": 0.93, "asymmetry": 0.44}, "C3": {"Vzz_1e21_V_per_m2": 0.98, "asymmetry": 0.32}, "C4": {"Vzz_1e21_V_per_m2": 1.17, "asymmetry": 0.1}}}, "structure": {"cell": {"a": 4.835, "b": 5.046, "c": 6.081, "alpha": 97.47, "beta": 111.18, "gamma": 90.22}, "sites": [["Mn", "1a", 0, 0, 0], ["Mn", "1a", 0.046, 0.539, 0.4202], ["Mn", "1a", 0.1816, 0.0407, 0.4314], ["Mn", "1a", 0.2321, 0.5813, 0.857], ["Mn", "1a", 0.4375, 0.0876, 0.8629], ["Fe", "1a", 0.452, 0.3804, 0.2534], ["Fe", "1a", 0.5874, 0.871, 0.2396], ["Fe", "1a", 0.6466, 0.7062, 0.6227], ["Fe", "1a", 0.7793, 0.2011, 0.605], ["Fe", "1a", 0.7935, 0.497, -0.0089], ["C", "1a", 0.032, 0.8749, 0.6544], ["C", "1a", 0.1983, 0.7078, 0.2024], ["C", "1a", 0.4252, 0.3715, 0.6355], ["C", "1a", 0.8025, 0.2057, 0.2172]], "relaxed_in": "r²SCAN", "starting_structure": "a calculated one from the Materials Project"}, "ground_state": {"method": "r²SCAN", "program": "dft", "energy_above_hull_meV_per_atom": 122, "magnetic_order": "ferromagnetic"}, "notes_on_the_results": {"notes": ["By Löwdin's projections, Mn1's d orbitals hold 5.76 electrons, and dxy + dx²−y² − (dxz + dyz)/2 − dz² is −0.01, with z along the axis of Vzz; Mn3's d orbitals hold 5.87 electrons, and dxy + dx²−y² − (dxz + dyz)/2 − dz² is −0.10, with z along the axis of Vzz; Mn4's d orbitals hold 5.76 electrons, and dxy + dx²−y² − (dxz + dyz)/2 − dz² is +0.01, with z along the axis of Vzz. These counts move charge from anions to cations, so they compare only between sites with like neighbours, and to about 0.03 electron. A positive imbalance makes Vzz more positive, but uneven p orbitals, which aren't counted, often outweigh it.", "At Fe1, Fe2, Fe3, Fe4, Fe5, C1, C2, C3 and C4, a coarser mesh of k-points may change the gradient by up to a quarter, or by 0.04 × 10²¹ V/m² where it is small.", "Where the asymmetry is near 1, Vzz's sign and axis say little."]}, "run_times": {"this_property": ["r²SCAN single point with electric field gradients, 2 runs (14 atoms, spin-polarised): 5.4 min (672 k-points) and 17 min (1,440 k-points) on 16 vCPUs (Intel Xeon).", "r²SCAN single point (14 atoms, 672 k-points, spin-polarised): 3.6 min on 16 vCPUs (AMD EPYC).", "Together these used 6.9 vCPU-hours."]}}